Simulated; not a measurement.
{"formula": "La3Au3Bi4", "space_group": "I-43d", "property": "point defect", "of": {"defect": "interstitial La"}, "method": {"name": "HSE06 supercell at one k-point, with the atoms held where r²SCAN+rVV10 left them after a search in PBEsol, and corrected for its size", "program": "VASP 6.6.1, with our DFT code for the band gap and the permittivities, and pydefect 0.10.1 for the correction"}, "notes": ["Charges from +4 to −3 were calculated, in a supercell of 60 atoms whose images lie 10.3 Å apart. There, at one mean-value k-point, away from Γ, VASP relaxed 20 defect structures with PBEsol, and then, with r²SCAN+rVV10, the best at each charge that the defect held. A relaxation stops, often at its first step in the second functional, once it is predicted to gain under 4 meV more in the first or 8 meV in the second, and that gain is counted. One that runs out of steps may have up to 50 meV left. The size correction (after Kumagai and Oba) uses a static permittivity of 34.", "Each charge's spin was chosen at a k-point that splits degenerate levels, and in PBEsol unless another came close there, so a higher one may be the true one. Only its likeliest places were calculated, so a lower one may have been missed. Only the nearest neighbours are listed, so longer bonds may be left out.", "The remaining notes are on the crystal's structure and ground state.", "The ground state's band edges weren't searched for again with spin–orbit coupling, so its gap with that may be too wide. The ground state's two gaps alone don't show whether spin–orbit coupling has inverted the bands.", "Without spin–orbit coupling, the gap in r²SCAN+rVV10 of a compound of Pb, Bi or Po can be far wider than the real one, as it is in PbTe and Bi₂Te₃.", "With spin–orbit coupling a gap in r²SCAN+rVV10 is usually too narrow, unless the bands are inverted, so it needn't be nearer the real one than the gap without."], "caution": "Some of these results are doubtful; see the notes after them.", "structure": {"cell": {"a": 10.334}, "sites": [["La", "12a", 0.375, 0, 0.25], ["Au", "12b", 0.875, 0, 0.25], ["Bi", "16c", 0.0874, 0.0874, 0.0874]], "relaxed_in": "r²SCAN+rVV10", "starting_structure": "a calculated one from the Materials Project"}, "values": {"host_band_gap_eV": 0.77}, "ground_state": {"method": "r²SCAN+rVV10", "program": "our DFT code", "energy_above_hull_meV_per_atom": 0, "magnetic_order": "none"}, "notes_on_the_results": {"notes": ["VASP then ran HSE06 on six of the defect's structures and on the perfect cell, with the atoms held. Those are the states that were stable in r²SCAN or might become so, with any other spin that lay lowest in PBEsol but that neither of the two could hold, and the hybrid hasn't tested any other charge. The valence-band top is the perfect cell's highest level, moved by r²SCAN's step from its k-point to the true top, and the gap of 0.8 eV is HSE06's by our DFT code. These values leave out spin–orbit coupling, which narrows the ground state's gap by 0.20 eV.", "The study in r²SCAN has these doubts. A separate search, for the crystal's doping limits, found this defect lower, with a formation energy at the valence-band top of 2.72 eV at a charge of +4. So which charges are stable isn't settled, nor is any level or energy that this undercuts. Whether a charge more negative than +1 is stable isn't known, since that turns on an energy that this method can't give. The hybrid ran only on its structures, so a level beside a charge of +4 and +3 isn't settled here either.", "A carrier is widely spread in the hybrid. In so small a cell its exchange with itself and the size correction then make its level too deep, so that isn't settled.", "As the Fermi level rises through the gap, the defect's charge seems to go from +4 to +3, then +2, then +1, then 0. (+4/+3) isn't settled, and came out 0.36 eV above the valence-band top and 0.42 eV below the conduction-band bottom. (+3/+2) isn't settled, and came out 0.62 eV above the valence-band top and 0.15 eV below the conduction-band bottom. (+2/+1) isn't settled: at a charge of +1, a further electron may well be held like the one before it, but this method can't show by how much. (+1/0) isn't settled: at a charge of +1, a further electron may well be held like the one before it, but this method can't show by how much. It isn't known whether the defect can turn negative.", "Counting from the valence-band top, the study from r²SCAN+rVV10's energies, in the same gap, has (+4/+3) at 0.31 eV; (+3/+2) at 0.66 eV; (+2/+1) not settled; (+1/0) not settled. Not all of that study's levels are settled.", "At a charge of +3, it has 5 Bi at 3.05 to 3.63 Å, 5 Au at 3.21 to 3.59 Å and 3 La at 3.32 to 3.40 Å, and one Bi atom has moved 1.9 Å away from it. At a charge of +2, with one unpaired electron and 46% of the atoms' spin on two La, it has 5 Bi at 3.06 to 3.67 Å, 6 Au at 3.21 to 3.69 Å and 3 La at 3.27 to 3.38 Å, and one Bi atom has moved 1.9 Å away from it. At a charge of +4, with one unpaired electron and 38% of the atoms' spin on three La, one Bi and one Au, it has 5 Bi at 3.07 to 3.61 Å, 6 Au at 3.24 to 3.68 Å and 3 La at 3.31 to 3.36 Å, and one Bi atom has moved 1.9 Å away from it.", "At a charge of +2 a carrier has a wide orbital, which in so small a cell gains up to 0.08 eV too much by exchange with itself, so it may be bound that much less.", "Where La has a partly filled d or f shell, its levels are less sure, since its structures and spins come from semilocal functionals, and a hybrid too can misplace such a shell. Much of the conduction-band bottom lies on La, whose 4f levels r²SCAN+rVV10 misplaces, so the defect's levels are less sure than usual.", "These further numbers aren't settled. By HSE06's own states, at +4, +3, +2, +1, 0 and −1, (+2/+1) lies 0.00 eV inside the conduction band, and (+1/0) lies 0.12 eV inside the conduction band. The energy of so spread an electron depends on the cell. At its one k-point, the perfect crystal's lowest empty level lies 0.48 eV above the conduction-band bottom, and the electron gains up to 0.08 eV by exchange with itself.", "In r²SCAN another spin lay about as low at a charge of +3. The hybrid may not have been run with that spin, so such a charge may be more stable than it seems here."], "on_the_method": {"known_error": "This sort of defect wasn't checked systematically, but donors' levels deeper than 0.1 eV were 0.3 eV from measured ones on average, and anion vacancies' 0.5 eV."}}, "run_times": {"this_property": ["Our DFT code, r²SCAN single point, 2 runs (20 atoms): 20 s (3×3×3 k-mesh) and 44 s (5×5×5 k-mesh) on 4 vCPUs (AMD EPYC).", "Our DFT code, r²SCAN single point with band energies, 2 runs (20 atoms, 4×4×4 k-mesh): 18 s (bands at 20 k-points) and 32 s (bands at 28 k-points) on 16 vCPUs (AMD EPYC).", "Our DFT code, r²SCAN single point with band energies (20 atoms, 4×4×4 k-mesh, bands at 12 k-points): 56 s on 4 vCPUs (AMD EPYC).", "Our DFT code, HSE06 single point with band energies (20 atoms, 3×3×3 k-mesh, bands at 3 k-points): 4.8 min on 16 vCPUs (AMD EPYC).", "Our DFT code, r²SCAN single point with band energies (20 atoms, 32 k-points, bands at 4 k-points): 32 s on 4 vCPUs (AMD EPYC).", "Our DFT code, r²SCAN DFPT Γ-point phonons, permittivity and Born charges with their ground state (20 atoms, 5×5×5 k-mesh, further k-points of its own for the field's response): 5.3 min on 16 vCPUs (AMD EPYC).", "pydefect, finite-size charge corrections, 32 runs: 2 to 3 s each on 4 vCPUs, summing to 69 s.", "Its runs, timed or not, include those on the perfect crystal, and the semilocal search for the defect's structures."]}}